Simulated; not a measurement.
{"formula": "SrRh6Sb3As", "space_group": "P-6m2", "property": "relaxed structure and formation energy", "method": {"name": "r²SCAN", "program": "dft", "known_error": "On compounds other than oxides and halides in our tests, it missed measured formation enthalpies by 0.06 eV per atom and volumes by 1.6% on average. Its competing phases and elements may have used any of our builds. Put on one zero, their energies agreed within 0.13 meV per atom in nine of ten, but about one magnetic run in fifty ended in another state."}, "notes": ["A learned potential took the relaxation's first steps, and DFT finished it. No distortion of lower symmetry was looked for, except any that an order of spins or orbitals brings, so the crystal may be unstable against one.", "The values with spin–orbit coupling rest on a further run, with no atom moved. All the others leave it out.", "The hull is built from a list of measured and predicted phases of these elements, in the same method. Most of those were relaxed by a learned potential and then loosely by DFT, which in a few left the potential's cell as it was.", "In our tests the cohesive energies of 22 transition metals missed by 0.4 eV per atom on average, and a compound carries its elements' errors in proportion.", "The states at the Fermi level are averaged over about 0.1 eV.", "A label such as Rh1 counts that element's sites, in the structure's order.", "Our list of phases has no other structure of this formula, so none was compared."], "values": {"formation_energy_eV_per_atom": -0.602, "energy_above_hull_meV_per_atom": 26, "cohesive_energy_eV_per_atom": 4.69, "band_gap_eV": 0.0, "states_at_fermi_level_per_eV_per_atom": 0.57, "unenhanced_sommerfeld_coefficient_mJ_per_K2_per_mol_of_atoms": 1.33, "density_g_per_cm3": 9.75, "volume_Å3_per_atom": 17.72, "magnetic_order": "none", "formation_energy_with_spin_orbit_eV_per_atom": -0.596, "band_gap_with_spin_orbit_eV": 0.0, "states_at_fermi_level_with_spin_orbit_per_eV_per_atom": 0.57, "dimensions_of_bonding": 3, "is_polar": false, "nearest_neighbours_Å": {"Rh–As": 2.54, "Rh–Sb": 2.61, "Sr–Sb": 3.19}, "neighbours": {"Sr": "6 Sb at 3.19 Å and 6 Rh at 3.37 Å", "Rh1": "1 As at 2.54 Å, 4 Sb at 2.70 Å and 6 Rh (4 at 2.99 and 2 at 3.11 Å)", "Rh2": "2 As at 2.57 Å, 2 Sb at 2.61 Å, 6 Rh (2 at 2.82 and 4 at 2.99 Å) and 2 Sr at 3.37 Å", "Sb": "6 Rh (2 at 2.61 and 4 at 2.70 Å), 2 Sr at 3.19 Å and 2 Sb at 3.21 Å", "As": "9 Rh (3 at 2.54 and 6 at 2.57 Å) [AsRh₉ tricapped trigonal prism]"}, "shortest_distances_of_other_pairs_Å": {"Sr–Sr": 3.99}, "lowest_mixture_of_other_formulas": [{"formula": "SrRh6Sb4", "space_group": "P-6m2", "share_of_atoms": 0.7, "formation_energy_eV_per_atom": -0.602, "structure_is_by_analogy": true}, {"formula": "Sr6Rh30As19", "space_group": "P3", "share_of_atoms": 0.25, "formation_energy_eV_per_atom": -0.72, "structure_is_from": "the Materials Project"}, {"formula": "RhSb", "space_group": "Pnma", "share_of_atoms": 0.036, "formation_energy_eV_per_atom": -0.524, "structure_is_from": "the Materials Project"}, {"formula": "Rh2As", "space_group": "Fm-3m", "share_of_atoms": 0.014, "formation_energy_eV_per_atom": -0.525, "structure_is_from": "the Materials Project"}], "energy_above_that_mixture_meV_per_atom": 26}, "structure": {"cell": {"a": 7.515, "c": 3.987}, "sites": [["Sr", "1a", 0, 0, 0], ["Rh", "3j", 0.5286, 0.4714, 0], ["Rh", "3k", 0.2083, 0.7917, 0.5], ["Sb", "3k", 0.809, 0.191, 0.5], ["As", "1c", "1/3", "2/3", 0]], "relaxed_in": "r²SCAN", "before_relaxation": {"source": "a calculated one from the Open Quantum Materials Database", "space_group": "P-6m2", "cell": {"a": 7.568, "c": 4.013}, "sites": [["Sr", "1a", 0, 0, 0], ["Rh", "3j", 0.5291, 0.4709, 0], ["Rh", "3k", 0.2078, 0.7922, 0.5], ["Sb", "3k", 0.8091, 0.1909, 0.5], ["As", "1c", "1/3", "2/3", 0]]}}, "notes_on_the_results": {"notes": ["The formation energy is relative to fcc Sr (ferromagnetic in r²SCAN, unlike the real metal; the moments lower that metal by about 8 meV per Sr atom), fcc Rh, rhombohedral Sb and black As (not its usual form).", "No lower state came from starting with parallel or opposed spins."]}, "run_times": {"relaxation_and_ground_state": ["The learned potential PET-MAD, first guess at the structure, which DFT may not use (11 atoms): 9 s on 4 vCPUs (AMD EPYC).", "r²SCAN single point, 11 runs (11 atoms): from 10 s (225 k-points, light settings) to 34 s (225 k-points, spin-polarised, light settings) on 4 vCPUs (AMD EPYC), summing to 3.8 min.", "r²SCAN single point, 3 runs (spin-polarised, light settings): from 12 s (22 atoms, 5×5×5 k-mesh) to 27 s (22 atoms, 162 k-points) on 16 vCPUs (AMD EPYC), summing to 59 s.", "r²SCAN relaxation (11 atoms, 250 k-points, 5 steps): 14 s on 16 vCPUs (AMD EPYC).", "r²SCAN single point with band energies (11 atoms, 270 k-points, bands at 128 k-points): 12 s on 16 vCPUs (AMD EPYC).", "r²SCAN single point with density of states (11 atoms, 128 k-points, 1,024-point k-mesh for the density of states): 28 s on 4 vCPUs (AMD EPYC).", "r²SCAN+SOC single point with density of states (11 atoms, 128 k-points, 1,024-point k-mesh for the density of states): 33 s on 16 vCPUs (AMD EPYC).", "Together these used 49 vCPU-minutes."]}}